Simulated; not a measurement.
{"formula": "Pr2Fe17C3", "space_group": "R-3m", "property": "magnetic ground state among collinear orders", "method": {"name": "r²SCAN", "program": "our DFT code", "known_error": "On metals of V to Ni other than oxides and halides in our tests, it told rightly whether a magnet has a net moment or is an antiferromagnet in 82 of 96, made strong magnets' net moments 14% too large on average, and gave moments to 13 of 22 that have no magnetic order. Its competing phases and elements may have used any of our builds. Put on one zero, their energies agreed within 0.13 meV per atom in nine of ten, but about one magnetic run in fifty ended in another state."}, "notes": ["The moments are spins alone, and a site's is that within a sphere whose radius is about 0.4 of its atom's shortest bond.", "A label such as Fe1 counts that element's sites, in the structure's order.", "The polarisation is averaged over about 0.1 eV.", "Moments that are too large can reverse the polarisation's sign, as they do in iron.", "Pr is calculated as trivalent, with its 4f electrons held in the core, so their moment and levels are left out. Its PAW file is pslibrary's, regenerated with an added f projector that was set by agreement with VASP.", "r²SCAN puts the magnetic metals Cr, Fe and Co too low in energy beside many of their compounds, so one that has been made can seem unstable, most of all where that element is among its competing phases.", "In our tests r²SCAN made most magnetic metals' net moments too large, a few by over half. A weak moment can be several times too large, and even a large one may not be real."], "caution": "Some of these results are doubtful; see the notes after them.", "values": {"magnetic_order_without_4f_moments": "ferromagnetic", "kind_of_order_is_decided_in_this_method": true, "net_moment_without_4f_moments_μB_per_formula_unit": 42.17, "magnetisation_without_4f_moments_T": 1.73, "site_moments_without_4f_moments_μB": {"Pr": -0.13, "Fe1": 3.01, "Fe2": 2.88, "Fe3": 2.4, "Fe4": 2.54, "C": -0.16}, "spin_polarisation_at_fermi_level_percent_without_4f_moments": 28, "list_of_orders": [{"order": "parallel spins", "energy_meV_per_magnetic_atom": 0}, {"order": "spins opposed in none of the Fe1–Fe1 pairs at 2.38 Å, none of the Fe2–Fe3 pairs at 2.47 Å, none of the Fe2–Fe4 pairs at 2.52 Å and all of the Fe1–Fe4 pairs at 2.68 Å", "energy_meV_per_magnetic_atom": 149}, {"order": "spins opposed in all of the Fe1–Fe1 pairs at 2.38 Å, half of the Fe2–Fe3 pairs at 2.47 Å, none of the Fe2–Fe4 pairs at 2.52 Å and none of the Fe1–Fe4 pairs at 2.68 Å", "energy_meV_per_magnetic_atom": 165}]}, "structure": {"cell": {"a": 8.857, "c": 12.535}, "sites": [["Pr", "6c", 0, 0, 0.3445], ["Fe", "6c", 0, 0, 0.0949], ["Fe", "9d", 0.5, 0, 0.5], ["Fe", "18f", 0.2841, 0, 0], ["Fe", "18h", 0.1608, 0.8392, 0.179], ["C", "9e", 0.5, 0, 0]], "relaxed_in": "r²SCAN", "starting_structure": "a calculated one from the Materials Project"}, "ground_state": {"method": "r²SCAN", "program": "our DFT code", "energy_above_hull_meV_per_atom": 70}, "notes_on_the_results": {"notes": ["By their coarse meshes of k-points, the list's energies can be several meV off.", "This is the lowest state found from 15 collinear starts. The list's distances and energies, per Fe, are from rougher runs with fewer k-points, on the structure relaxed from parallel spins. With the two compared states relaxed and with the full k-points, the best other state lies 144 meV per Fe higher. The list leaves out further states, from +235 up."]}}